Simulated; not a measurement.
{"property": "adsorption energy", "adsorbate": "CoCp(CO)2", "adsorbate_name": "dicarbonyl(cyclopentadienyl)cobalt", "adsorbate_formula": "C7H5CoO2", "surface": "bare bixbyite Y₂O₃(111)", "series": ["Adsorption of CoCp(CO)2 on bare oxides, changing the oxide", "Adsorption of CoCp(CO)2 on bixbyite Y₂O₃(111), changing how the surface is ended"], "definition": "The energy of the slab with one adsorbate, less those of the relaxed clean slab and the free adsorbate, so that a negative one means binding. It has no zero-point, thermal or spin–orbit term.", "method": "Plane-wave PAW DFT, with a dipole correction and Gaussian smearing of 0.01 eV, extrapolated to none. r²SCAN+rVV10 relaxed the slabs at a cutoff of 570 eV with the Γ point. rev-vdW-DF2, RPBE-D3, HSE06-D3 and ωB97M-V are self-consistent single points on those structures, at 510 eV (570 for ωB97M-V). D3 is the dftd3 library's, with zero damping for RPBE and Becke–Johnson damping for HSE06. The free adsorbate is in a box, at Γ, relaxed from a conformer that the learned potential OrbMol chose. The DFT code's cutoffs are the middle of a smooth edge, and its single points have its search for lower electronic states. The slab's runs have no spin, and that with the adsorbate was tested for a magnetic state.", "slab": "The slab was cut from the bulk crystal, with 3 trilayers, of which the lowest is held. Its back is bare and relaxed. Its cell has 72 O and 48 Y, and one adsorbate on one side, which is 0.52 per nm².", "search": "The learned potential PET-MAD with D3 and another learned potential proposed poses from 240 starts and 48 further moves. DFT took a few steps in 14 trials, and went on to relax 3. The search was for the whole molecule, and didn't look for its reactions, whose products may lie much lower. A further search with PET-MAD, from 80 more starts, let the molecule's ligands slip on its metal, and DFT's trials include its best whole poses. Starts were put in contact, so a barrier may lie between the gas and a structure here.", "known_errors": "Against 25 measured energies of small molecules on bare MgO, TiO₂ and ZnO, r²SCAN+rVV10 passed our check. It missed them by 0.12 eV on average (20% of their mean), always binding too strongly, and changes between like cases by 0.08 eV (23%). The other methods' errors in the energies were 9% in rev-vdW-DF2, 17% in RPBE-D3, 24% in HSE06-D3 and 19% in ωB97M-V. None of those adsorbates had Co, so this case counts as unchecked. In 76 adsorptions of molecules on silicon and, less often, its oxide and nitride, mostly weak ones, the mean differences from our values corrected to CCSD(T) were 8% (0.05 eV) for r²SCAN+rVV10, 10% for rev-vdW-DF2, 12% for ωB97M-V, 15% for RPBE-D3 and 17% for HSE06-D3. In 70 random cases, two searches that were at least as thorough as this one differed by over 0.05 eV in five (by up to 1.2 eV, or about 50%), and in a sixth only one of them found a minimum with the molecule whole. So a lower structure is missed in a few per cent or more. In 25 cases, 1.3 to 2 times the area moved the energy by 0.02 eV on average (1%), and 0.19 at most. In 27 cases on nine crystalline faces, a slab half as thick again moved it by 0.01 eV on average (1%) and 0.08 at most, but on rutile TiO₂(110) the thickness moved it by up to 0.3 eV (12%).", "adsorption_energy_eV": {"r²SCAN+rVV10": -2.02, "rev-vdW-DF2": -1.66, "RPBE-D3": -1.36, "HSE06-D3": -2.18, "ωB97M-V": -1.98}, "agreement": "The 5 functionals agree on the sign. They span 0.82 eV, or 41% of r²SCAN+rVV10's value.", "log10_of_the_desorption_rate_per_s": {"about": "Only an estimate, which takes the binding energy for the barrier. Its prefactor of 1e16 per second is assumed, and could be off by two or three powers of ten. Each 0.1 eV of error in the energy is about another, and r²SCAN+rVV10 mostly binds too strongly, so the true rate is probably higher, and may lie outside the range. A reaction may come first.", "150 °C": {"r²SCAN+rVV10": -8, "range_over_the_functionals": [-10, 0]}, "300 °C": {"r²SCAN+rVV10": -2, "range_over_the_functionals": [-3, 4]}}, "in_r²SCAN+rVV10": {"geometry": {"about": "A bond here is a distance within 0.4 Å of the sum of two covalent radii, or 0.3 Å with H.", "binding": "Its Co is bonded to 1 Y of the surface; 2 of its O are each bonded to 1 Y of the surface; 1 of its C is bonded to 1 O and 1 Y of the surface.", "bonds_to_the_surface": {"adsorbate Co (which had bonds to 7 C) to surface Y (which had bonds to 5 O)": {"ang": [2.95], "bond_index_ICOBI": [0.2]}, "adsorbate O (which had bonds to 1 C) to surface Y (which had bonds to 5 O)": {"ang": [2.35, 2.51], "bond_index_ICOBI": [0.32, 0.22]}, "adsorbate C (which had bonds to 1 Co and 1 O) to surface O (which had bonds to 3 Y)": {"ang": [1.36], "bond_index_ICOBI": [1.1]}, "adsorbate C (which had bonds to 1 Co and 1 O) to surface Y (which had bonds to 5 O)": {"ang": [2.77], "bond_index_ICOBI": [0.05]}}, "height_of_its_lowest_C_over_the_outermost_O_ang": 0.96, "its_most_changed_bonds_free_and_adsorbed_ang": {"Co–C": [[1.714, 1.881], [1.716, 1.669], [2.052, 2.078], [2.063, 2.088]], "C–O": [[1.15, 1.25], [1.15, 1.181]], "C–C": [[1.441, 1.428], [1.415, 1.426], [1.437, 1.43], [1.405, 1.412]]}, "angles_free_and_adsorbed_deg": {"at its bonded C": [[179.8], [126.0]]}, "largest_move_in_the_slab_but_for_H_ang": {"O": 0.39}, "shortest_distance_to_its_periodic_images_ang": 9.53}, "parts_of_the_energy_eV": {"straining_the_slab": 1.27, "straining_the_adsorbate": 1.88, "joining_the_two_in_those_shapes": -5.17}, "rVV10's_term_within_the_whole_eV": -0.58, "bader_charges_e": {"net_on_the_adsorbate's_atoms": -0.3, "at_its_closest_bonds_before_and_after": {"adsorbate Co (which had bonds to 7 C)": [0.67, 0.55], "surface O (which had bonds to 3 Y)": [-1.46, -1.34], "adsorbate O (which had bonds to 1 C)": [-1.19, -1.28], "adsorbate C (which had bonds to 1 Co and 1 O)": [0.97, 1.32]}}, "dipole_of_the_free_adsorbate_debye": 3.1, "shift_of_the_vacuum_level_on_adsorption_eV": 0.18, "other_relaxed_structures": [{"binding": "2 of its O are each bonded to 1 Y of the surface; its Co is bonded to 1 Y of the surface; 1 of its C is bonded to 1 O and 1 Y of the surface.", "closest_bonds": ["adsorbate O (which had bonds to 1 C) to surface Y (which had bonds to 5 O), 2.36 Å", "adsorbate Co (which had bonds to 7 C) to surface Y (which had bonds to 5 O), 3.04 Å"], "energy_from_the_same_zero_eV": -1.94}, {"binding": "2 of its O are each bonded to 1 Y of the surface; its Co is bonded to 1 Y of the surface; 1 of its C is bonded to 1 O of the surface; 1 of its C is bonded to 1 Y of the surface.", "closest_bonds": ["adsorbate O (which had bonds to 1 C) to surface Y (which had bonds to 5 O), 2.36 Å", "adsorbate Co (which had bonds to 7 C) to surface Y (which had bonds to 5 O), 3.00 Å"], "energy_from_the_same_zero_eV": -1.91}], "structure": {"about": "In Å, from the slab's nearest atom, with z along the outward normal.", "cell_ang": [[14.966, 0.0, 0.0], [-7.483, 12.961, 0.0], [0.0, 0.0, 29.0]], "adsorbate": ["Co 0.42 -2.10 1.78", "C -1.43 -2.99 1.46", "C -0.62 -3.84 2.26", "C -0.30 -3.13 3.46", "C -0.90 -1.86 3.40", "C -1.59 -1.76 2.16", "H -1.87 -3.26 0.50", "H -0.29 -4.84 2.01", "H 0.33 -3.51 4.25", "H -0.83 -1.08 4.15", "H -2.16 -0.91 1.80", "C 2.03 -2.46 1.48", "O 3.16 -2.66 1.21", "C 0.77 -0.41 1.04", "O 1.76 0.32 1.29"], "nearest_atoms_of_the_slab": ["O 0.00 0.00 0.00", "Y 2.07 1.05 -0.92", "O -3.66 -0.13 0.08", "Y 4.17 -2.51 -1.09", "Y -3.92 -2.13 -0.81", "O -3.34 -4.20 -1.57", "O -1.89 -1.48 -1.69", "Y 0.17 -2.11 -1.16", "Y -1.73 -5.70 -0.97", "O 0.05 -4.25 -1.39", "O 2.25 -1.27 -1.38", "O 0.00 -6.86 -0.37", "Y -2.01 0.77 -1.01", "O 3.69 -4.75 -1.31", "O 1.86 3.19 -0.45", "O 6.04 -3.44 -0.43", "O -5.68 -3.35 -0.24", "Y 1.72 -5.76 -1.18", "O 4.03 1.68 -1.56"]}}, "orbital_levels_from_the_vacuum_eV": {"about": "A thin slab's edges differ from a thick crystal's, and may be those of either face. An empty level within 1.2 eV of the vacuum is left out.", "r²SCAN+rVV10": {"clean_slab_over_the_whole_zone": {"highest_filled": -5.7, "lowest_empty": -2.19}, "free_adsorbate": {"highest_filled": -5.24, "lowest_empty": -2.22}, "with_the_adsorbate_on_the_mesh": {"highest_filled": -5.04, "lowest_empty": -2.32, "shares_of_those_on_the_adsorbate": [0.96, 0.01]}}, "HSE06": {"clean_slab_over_the_whole_zone": {"highest_filled": -6.37, "lowest_empty": -1.99}, "free_adsorbate": {"highest_filled": -5.78, "lowest_empty": -1.35}, "with_the_adsorbate_on_the_mesh": {"highest_filled": -5.76, "lowest_empty": -2.14, "shares_of_those_on_the_adsorbate": [0.94, 0.01]}}}, "runs_below": "They are those on the slab with its adsorbate, and any that ran out of memory. The references' had like inputs, and are left out with their warnings. The first steps were stopped after six on purpose, which the DFT code can call a failure.", "run_times": ["relaxations with a learned potential, and not DFT (135 atoms): 56 s on one shared H100.", "search for poses with the learned potential PET-MAD-S 1.6.0 and D3, 2 runs (135 atoms): 1,147 to 1,923 s each on 16 vCPUs (AMD EPYC, Intel Xeon).", "r²SCAN+rVV10 first steps from several poses in the DFT code, 4 runs (135 atoms): 454 to 780 s each on 8 vCPUs (AMD EPYC, Intel Xeon).", "r²SCAN+rVV10 relaxation, 3 runs (135 atoms): 349 to 728 s each on 8 vCPUs (AMD EPYC, Intel Xeon).", "r²SCAN+rVV10 single point, 3 runs (135 atoms): 419 to 461 s each on 16 vCPUs (AMD EPYC).", "rev-vdW-DF2 and RPBE single points (135 atoms): 72 s on 8 vCPUs (AMD EPYC).", "HSE06 single point (135 atoms): 1,277 s on 8 vCPUs (AMD EPYC).", "run in the DFT code that needed more memory: 270 s on 8 vCPUs (AMD EPYC).", "ωB97M-V single point (135 atoms): 4,846 s on 16 vCPUs (Intel Xeon)."]}